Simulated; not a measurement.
{"formula": "Mg3HfZr2N6", "space_group": "C2/m", "property": "Bader charges", "method": {"name": "r²SCAN, with Bader's analysis of the density", "program": "our DFT code", "known_error": "In our tests on over 100 crystals, our DFT code's and VASP's mean charges of an element differed by 0.01 e in the median, and by about 0.3 e at most, in perchlorates, where our DFT code's match a calculation with all the electrons."}, "notes": ["A Bader charge is not an oxidation state: in a salt it's usually smaller, and in an alloy it also counts how the atoms share the space.", "Our own script averages the atoms' charges, and gives any maximum of the density on a bond between two like atoms of a non-metal or metalloid to those atoms.", "The values leave out spin–orbit coupling.", "The remaining notes are on the crystal's structure and ground state.", "The gap in r²SCAN is typically 20 to 30% too narrow, by our tests."], "structure": {"cell": {"a": 13.804, "b": 3.203, "c": 6.319, "beta": 102.13}, "sites": [["Mg", "2a", 0, 0, 0], ["Mg", "4i", 0.3338, 0, 0.6666], ["Hf", "2c", 0, 0, 0.5], ["Zr", "4i", 0.3335, 0, 0.1674], ["N", "4i", 0.1631, 0, 0.5884], ["N", "4i", 0.1691, 0, 0.0769], ["N", "4i", 0.4979, 0, 0.2587]], "relaxed_in": "r²SCAN", "starting_structure": "a calculated one from the Alexandria database"}, "values": {"mean_charges_e": {"Mg": 1.72, "Hf": 2.37, "Zr": 2.32, "N": -2.03}, "mean_basin_volumes_Å3": {"Mg": 4.9, "Hf": 10.2, "Zr": 10.3, "N": 15.2}}, "ground_state": {"method": "r²SCAN", "program": "our DFT code", "energy_above_hull_meV_per_atom": 13, "magnetic_order": "none"}, "run_times": {"this_property": ["Our DFT code, r²SCAN single point with Bader charges (12 atoms, 288 k-points): 20 s on 4 vCPUs (AMD EPYC)."]}}